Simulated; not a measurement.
{"formula": "ScF3", "space_group": "Pm-3m", "property": "relaxed structure and formation energy", "method": {"name": "r²SCAN", "program": "dft", "known_error": "On oxides and halides in our tests, it missed measured formation enthalpies by 0.07 eV per atom and volumes by 1% on average. Its competing phases and elements may have used any of our builds. Put on one zero, their energies agreed within 0.13 meV per atom in nine of ten, but about one magnetic run in fifty ended in another state."}, "notes": ["A learned potential took the relaxation's first steps, and DFT finished it. No distortion of lower symmetry was looked for, except any that an order of spins or orbitals brings, so the crystal may be unstable against one.", "The hull is built from a list of measured and predicted phases of these elements, in the same method. Most of those were relaxed by a learned potential and then loosely by DFT, which in a few left the potential's cell as it was.", "In our tests the cohesive energies of 22 transition metals missed by 0.4 eV per atom on average, and a compound carries its elements' errors in proportion.", "The formation energy is relative to hcp Sc (ferromagnetic in r²SCAN, unlike the real metal; the moments lower that metal by about 40 meV per Sc atom) and F₂ molecules.", "The gap of a halide in r²SCAN is typically 25 to 35% too narrow, by our tests."], "structure": {"cell": {"a": 4.03}, "sites": [["Sc", "1a", 0, 0, 0], ["F", "3d", 0.5, 0, 0]], "relaxed_in": "r²SCAN", "before_relaxation": {"source": "a measured one from the Crystallography Open Database", "space_group": "Pm-3m", "cell": {"a": 4.012}, "sites": [["Sc", "1a", 0, 0, 0], ["F", "3d", 0.5, 0, 0]]}}, "values": {"formation_energy_eV_per_atom": -4.256, "energy_above_hull_meV_per_atom": 0, "cohesive_energy_eV_per_atom": 5.92, "band_gap_eV": 6.98, "gap_is_direct": false, "least_direct_gap_eV": 7.5, "density_g_per_cm3": 2.59, "volume_Å3_per_atom": 16.36, "magnetic_order": "none", "dimensions_of_bonding": 3, "is_polar": false, "nearest_neighbours_Å": {"Sc–F": 2.01}, "neighbours": {"Sc": "6 F at 2.01 Å [ScF₆ octahedron]", "F": "2 Sc at 2.01 Å (180° apart)"}, "lowest_mixture_of_other_formulas": [{"formula": "F2", "space_group": "C2/c", "share_of_atoms": 0.75, "formation_energy_eV_per_atom": -0.048, "structure_is_from": "the Materials Project"}, {"formula": "Sc", "share_of_atoms": 0.25}], "energy_above_that_mixture_meV_per_atom": -4220}, "measured": ["Measured at 300 K: a = 4.012 Å (Hu et al., Journal of the American Chemical Society, 2014; COD 4127282). The relaxed volume is 1.4% larger.", "The measured enthalpy of formation is −4.221 ± 0.021 eV per atom, at 298 K, by fluorine calorimetry, taken here to be of the form with space group Pm-3m (quoted by Nikitin et al., 2023).", "The measured bulk modulus is 61 ± 3 GPa, at about 298 K, by high-pressure x-ray diffraction, on a powder (Baxter, thesis, 2020).", "The measured hardness is 2.58 GPa, a Vickers hardness, under 0.3 N, at room temperature, by microindentation, on a single crystal (Karimov et al., Crystals, 2019).", "The measured pressure of the first change of structure is 0.7 GPa, to a rhombohedral phase with tilted octahedra, at room temperature (quoted by Bird et al., arXiv:1911.12695, 2019).", "The measured melting point is 1822 K (quoted by Karimov et al., Crystals, 2019).", "The measured mean linear thermal expansion is −3.4 × 10⁻⁶/K, a mean over that range, from 300 to 800 K (quoted by Wang et al., arXiv:1612.02755, 2016).", "The measured highest infrared-active phonon that isn't an LO mode is 520 cm⁻¹, by infrared absorption (Piskunov et al., Physical Review B, 2016).", "The measured refractive index is 1.4, for light of 589 nm, by refractometry, on a single crystal (Karimov et al., Crystals, 2019).", "The measured isotropic chemical shift of its F atoms is about −36 ppm, relative to CFCl₃, by magic-angle-spinning NMR, on a powder (Sadoc et al., arXiv:1105.1645, 2011).", "A measured enthalpy of formation is usually for about 298 K, and from the elements in their standard states. It includes zero-point motion and the heat that the compound and its elements take up from 0 K, which a calculated formation energy leaves out.", "Measured: cohesive energy 5.86 eV per atom (heats of formation).", "Measured: density 2.5 g/cm³.", "Measured: formation enthalpy -1629.2 kJ/mol (298 K).", "Measured: volume 16.15 Å³/atom (300 K, diffraction)."], "notes_on_the_results": {"notes": ["Through its 6 F, Sc shares corners with 6 Sc (Sc–F–Sc 180°).", "Another structure of this formula, one from the Materials Project in space group R-3c, is level with the crystal, and has nearly the same volume.", "The relaxed crystal is itself among the listed phases, one from the Materials Project, and the Materials Project or the COD lists a sample in its space group.", "No moments survive from a start with parallel spins.", "The band gap is indirect, from R to Γ. The least direct gap lies at Γ."]}, "run_times": {"relaxation_and_ground_state": ["r²SCAN single point, 2 runs (4 atoms): 4 s (9×9×9 k-mesh) and 5 s (128 k-points, spin-polarised) on 4 vCPUs (AMD EPYC).", "r²SCAN relaxation (4 atoms, 128 k-points, 4 steps): 6 s on 4 vCPUs (AMD EPYC).", "r²SCAN single point with band energies, 2 runs (4 atoms, 128 k-points): 4 s (bands at 4 k-points) and 5 s (bands at 45 k-points) on 4 vCPUs (AMD EPYC).", "Together these used 96 vCPU-seconds."]}}